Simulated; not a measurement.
{"formula": "Pd5Sb", "space_group": "Cmmm", "property": "relaxed structure and formation energy", "method": {"name": "r²SCAN", "program": "dft", "known_error": "On alloys and other crystals with few anions or none in our tests, it missed measured formation enthalpies by 0.05 eV per atom and volumes by 1.5% on average. Its competing phases and elements may have used any of our builds. Put on one zero, their energies agreed within 0.13 meV per atom in nine of ten, but about one magnetic run in fifty ended in another state."}, "notes": ["A learned potential took the relaxation's first steps, and DFT finished it. No distortion of lower symmetry was looked for, except any that an order of spins or orbitals brings, so the crystal may be unstable against one.", "The values with spin–orbit coupling rest on a further run, with no atom moved. All the others leave it out.", "The hull is built from a list of measured and predicted phases of these elements, in the same method. Most of those were relaxed by a learned potential and then loosely by DFT, which in a few left the potential's cell as it was.", "In our tests the cohesive energies of 22 transition metals missed by 0.4 eV per atom on average, and a compound carries its elements' errors in proportion.", "The states at the Fermi level are averaged over about 0.1 eV.", "A label such as Pd1 counts that element's sites, in the structure's order.", "The formation energy is relative to fcc Pd (ferromagnetic in r²SCAN, unlike the real metal; the moments lower that metal by about 10 meV per Pd atom) and rhombohedral Sb."], "values": {"formation_energy_eV_per_atom": -0.292, "energy_above_hull_meV_per_atom": 23, "cohesive_energy_eV_per_atom": 4.13, "band_gap_eV": 0.0, "states_at_fermi_level_per_eV_per_atom": 0.54, "unenhanced_sommerfeld_coefficient_mJ_per_K2_per_mol_of_atoms": 1.27, "density_g_per_cm3": 11.5, "volume_Å3_per_atom": 15.73, "magnetic_order": "none", "formation_energy_with_spin_orbit_eV_per_atom": -0.287, "band_gap_with_spin_orbit_eV": 0.0, "states_at_fermi_level_with_spin_orbit_per_eV_per_atom": 0.54, "dimensions_of_bonding": 3, "is_polar": false, "nearest_neighbours_Å": {"Pd–Sb": 2.75, "Pd–Pd": 2.76}, "neighbours": {"Pd1": "8 Pd (4 at 2.76 and 4 at 2.79 Å) and 4 Sb at 2.88 Å [cuboctahedron]", "Pd2": "2 Sb at 2.75 Å and 10 Pd at 2.78 to 2.88 Å [cuboctahedron]", "Pd3": "10 Pd at 2.76 to 2.88 Å and 2 Sb at 2.80 Å [cuboctahedron]", "Sb": "12 Pd (4 at 2.75, 4 at 2.80 and 4 at 2.88 Å) [cuboctahedron]"}, "lowest_mixture_of_other_formulas": [{"formula": "Pd13Sb2", "space_group": "P-1", "share_of_atoms": 0.5, "formation_energy_eV_per_atom": -0.256, "structure_is_by_analogy": true}, {"formula": "Pd4Sb", "space_group": "P-1", "share_of_atoms": 0.5, "formation_energy_eV_per_atom": -0.353, "structure_is_by_analogy": true}], "energy_above_that_mixture_meV_per_atom": 12}, "structure": {"cell": {"a": 4.12, "b": 11.369, "c": 4.031}, "sites": [["Pd", "2a", 0, 0, 0], ["Pd", "4i", 0, 0.3348, 0], ["Pd", "4j", 0, 0.1662, 0.5], ["Sb", "2c", 0.5, 0, 0.5]], "relaxed_in": "r²SCAN", "before_relaxation": {"source": "a calculated one from the Alexandria database", "space_group": "Cmmm", "cell": {"a": 4.136, "b": 11.521, "c": 4.073}, "sites": [["Pd", "2a", 0, 0, 0], ["Pd", "4i", 0, 0.3344, 0], ["Pd", "4j", 0, 0.1656, 0.5], ["Sb", "2c", 0.5, 0, 0.5]]}}, "notes_on_the_results": {"notes": ["The crystal lies 23 meV per atom above another structure of this formula, one built by analogy with a form of Pd₅As, in space group C2/m. That structure has a formation energy of −0.315 eV per atom and 15.9 Å³ per atom, and is listed with 12 atoms in its primitive cell. On its own mesh of k-points, that structure's gap is zero in r²SCAN.", "No lower state came from starting with parallel spins."]}, "run_times": {"relaxation_and_ground_state": ["The learned potential PET-MAD, first guess at the structure, which DFT may not use (6 atoms): 15 s on 4 vCPUs (Intel Xeon).", "r²SCAN single point, 5 runs (6 atoms): from 12 s (120 k-points, spin-polarised) to 26 s (324 k-points, spin-polarised, light settings) on 4 vCPUs (Intel Xeon), summing to 92 s.", "r²SCAN relaxation (6 atoms, 400 k-points, 5 steps): 21 s on 4 vCPUs (Intel Xeon).", "r²SCAN relaxation (6 atoms, 864 k-points, 4 steps): 12 s on 16 vCPUs (Intel Xeon).", "r²SCAN single point with band energies (6 atoms, 480 k-points, bands at 347 k-points): 6 s on 16 vCPUs (AMD EPYC).", "r²SCAN single point with density of states (6 atoms, 224 k-points, 1,792-point k-mesh for the density of states): 16 s on 4 vCPUs (Intel Xeon).", "r²SCAN+SOC single point with density of states (6 atoms, 224 k-points, 1,792-point k-mesh for the density of states): 29 s on 16 vCPUs (Intel Xeon).", "Together these used 22 vCPU-minutes."]}}